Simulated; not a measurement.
{"formula": "Cd3Se2S", "space_group": "Cc", "property": "point defect", "of": {"defect": "interstitial Se"}, "method": {"name": "r²SCAN+rVV10 supercell at one k-point, searched from several starting structures in PBEsol, corrected for its size, and set against HSE06's band edges", "program": "VASP 6.6.1, with our DFT code for the band edges and the permittivity, and pydefect 0.10.1 for the correction", "known_error": "This sort of defect wasn't checked systematically, but donors' levels deeper than 0.1 eV were 0.4 eV from measured ones on average, and anion vacancies' 0.6 eV; formation energies were 0.5 eV off for Schottky and Frenkel pairs, nearly all in halides, and a like calculation of neutral oxygen vacancies was 0.8 eV off."}, "notes": ["Charges from +2 to −2 were calculated, in a supercell of 48 atoms whose images lie 11.2 Å apart. There, at one mean-value k-point, away from Γ, VASP relaxed 23 defect structures with PBEsol, and then, with r²SCAN+rVV10, the best at each charge that the defect held. A relaxation stops, often at its first step in the second functional, once it is predicted to gain under 4 meV more in the first or 8 meV in the second, and that gain is counted. One that runs out of steps may have up to 50 meV left. The size correction (after Kumagai and Oba) uses a static permittivity of 9.6.", "The remaining notes are on the crystal's structure and ground state.", "The gap in r²SCAN+rVV10 is typically 20 to 30% too narrow, by our tests."], "caution": "Some of these results are doubtful; see the notes after them.", "structure": {"cell": {"a": 7.366, "b": 12.766, "c": 7.362, "beta": 109.42}, "sites": [["Cd", "4a", 0, 0.0779, 0], ["Cd", "4a", 0.0025, 0.2439, 0.5121], ["Cd", "4a", 0.0154, 0.4163, 0.0131], ["Se", "4a", 0.3802, 0.084, 0.1332], ["Se", "4a", 0.3814, 0.2524, 0.6327], ["S", "4a", 0.3809, 0.4185, 0.1338]], "relaxed_in": "r²SCAN+rVV10", "starting_structure": "a calculated one from the Alexandria database"}, "values": {"host_band_gap_eV": 1.69, "stable_charges": [2, 1, 0], "transition_levels": [{"charges": "+2/+1", "above_valence_band_eV": 0.09, "below_conduction_band_eV": 1.6}, {"charges": "+1/0", "above_valence_band_eV": 0.46, "below_conduction_band_eV": 1.23}], "formation_energy_with_fermi_level_at_valence_band_top_eV": {"+2": 1.17, "+1": 1.26, "0": 1.72}, "formation_energy_with_fermi_level_in_mid_gap_eV": 1.72, "growth_for_these_energies": {"favours_the_defect": "most", "chemical_potentials_from_elements_at_0_K_eV": {"Se": 0.0}, "in_equilibrium_with": ["elemental Se"]}, "opposite_growth": {"chemical_potentials_from_elements_at_0_K_eV": {"Se": -1.45}, "in_equilibrium_with": ["elemental Cd", "solid CdS from the Materials Project"], "adds_to_formation_energy_eV": 1.45}, "unpaired_electrons": {"+2": 0, "+1": 1, "0": 0}, "capture_of_a_carrier": {"charge_before": 1, "captures": "electron", "zero_phonon_line_eV": 1.23, "relaxation_energy_eV": 0.31, "mean_phonon_energy_meV": 22, "huang_rhys_factor": 14.4, "classical_barrier_to_nonradiative_capture_eV": 0.67, "emission_peak_if_radiative_eV": 0.92, "emission_width_at_300_K_eV": 0.31}}, "ground_state": {"method": "r²SCAN+rVV10", "program": "our DFT code", "energy_above_hull_meV_per_atom": 3, "magnetic_order": "none"}, "notes_on_the_results": {"notes": ["Aligned by the mean electrostatic potential, HSE06's valence-band top lies 0.29 eV below r²SCAN+rVV10's, and its conduction-band bottom 0.25 eV above r²SCAN+rVV10's, whose gap is 1.14 eV with the supercell's settings. Unless it is said below, a deep level stays put while those edges move, so its depth changes by that edge's shift.", "At a charge of 0, it has 1 Se at 2.42 Å and 1 Cd at 2.56 Å, and one Se atom has moved 1.2 Å away from it. At a charge of +1, with one unpaired electron and 77% of the atoms' spin on two Se, it has 1 Se at 2.32 Å and 1 Cd at 2.64 Å, and one Se atom has moved 1.1 Å away from it. At a charge of +2, it has 3 Se at 2.53 to 2.60 Å and 3 Cd at 2.90 to 2.97 Å.", "These energies put the crystal 3 meV per atom above its competing phases of other formulas, which is within the functional's error, so it is taken as level with them, which narrows the chemical potentials' range or fixes them.", "At a charge of +1 the defect can capture an electron from the conduction-band bottom, which frees 1.23 eV. The atoms then move, by 4.2 amu^½ Å in mass-weighted distance, and give 0.31 eV to phonons, so the emission peaks at 0.92 eV. Of that relaxation, 0.11 eV is the correction for the cell's size, mostly for the ions' polarisation beyond it. The motion and its forces are only those within the cell. By the forces that set off that motion, the phonons' mean energy is 22 meV, and so the Huang–Rhys factor is 14. That makes the band 0.20 eV wide at half its height in the cold, and 0.31 eV at 300 K. The two states' parabolas cross 0.67 eV up, which is the classical barrier to capture without light. Any error in HSE06's gap passes into these energies. Stiff modes rule the phonons' mean energy, so the Huang–Rhys factor is a lower bound. In our tests in GaN, this method's emission peaks were 0.15 to 0.9 eV too low.", "At a charge of −2 at least one starting structure didn't settle, or rearranged the whole cell, and is left out. That near the valence-band top, and at so high a charge, (+2/+1) may not lie in the gap at all, given the error of the correction for the cell's size.", "With the Fermi level at the valence-band top, the formation energy is 4.69 eV at a charge of −1 and 6.68 eV at −2. By these runs those charges are never stable, and in a larger cell the defect may not keep them.", "The level (+2/+1) lies inside r²SCAN's own valence band, and would leave the gap if it moved with that edge to HSE06's. Each charge's spin was chosen in PBEsol, at a k-point that splits degenerate levels, so a higher one may be the true one. Only its likeliest places were calculated, so a lower one may have been missed. Only the nearest neighbours are listed, so longer bonds may be left out."]}, "run_times": {"this_property": ["Our DFT code, r²SCAN single point, 2 runs (12 atoms): 14 s (3×3×3 k-mesh) and 37 s (5×5×5 k-mesh) on 4 vCPUs (AMD EPYC).", "Our DFT code, r²SCAN single point with band energies (12 atoms, 3×3×3 k-mesh, bands at 78 k-points): 16 s on 16 vCPUs (AMD EPYC).", "Our DFT code, r²SCAN single point with band energies, 2 runs (12 atoms): 17 s (4×4×4 k-mesh, bands at 4 k-points) and 18 s (3×3×3 k-mesh, bands at 11 k-points) on 4 vCPUs (AMD EPYC).", "Our DFT code, HSE06 single point with band energies (12 atoms, 60 k-points, bands at 1 k-point): 3.4 min on 16 vCPUs (AMD EPYC).", "Our DFT code, r²SCAN DFPT Γ-point phonons, permittivity and Born charges with their ground state (12 atoms, 80 k-points, 6×6×6 k-mesh for the density and further k-points of its own for the field's response): 5.8 min on 16 vCPUs (AMD EPYC).", "pydefect, finite-size charge corrections, 20 runs: 2 to 3 s each on 4 vCPUs, summing to 50 s.", "Its runs, timed or not, include those on the perfect crystal, and any on an element, but not those behind its hull of competing phases."]}}